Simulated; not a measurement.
{"formula": "PbY5Te4", "space_group": "I4/m", "property": "plasma frequency and Fermi velocity", "method": {"name": "r²SCAN+rVV10", "program": "The DFT code and BoltzTraP2 26.3.1", "known_error": "In our tests on 28 metals, its plasma frequencies missed the measured ones by 13% in the median and were mostly too high, most of all in the magnets Fe and FeSn, at 1.7 and 2.6 times the measured."}, "notes": ["BoltzTraP2 interpolated the bands from 282 irreducible k-points. The sums over the Fermi surface are at 300 K, without spin–orbit coupling. The plasma frequency is Drude's, unscreened. All electrons are taken to have one mean free path λ, which isn't calculated. Correlations that make electrons heavier are left out."], "values": {"plasma_frequency_eV": 4.08, "rms_fermi_velocity_1e5_m_per_s": 6.56, "resistivity_times_mean_free_path_1e-16_ohm_m2": 20.7, "lowest_plasma_frequency_eV": 3.84, "highest_plasma_frequency_eV": 4.54, "resistivity_times_mean_free_path_along_best_axis_1e-16_ohm_m2": 16.6, "resistivity_times_mean_free_path_along_worst_axis_1e-16_ohm_m2": 23.6}, "structure": {"cell": {"a": 9.764, "c": 6.16}, "sites": [["Pb", "2a", 0, 0, 0], ["Y", "2b", 0, 0, 0.5], ["Y", "8h", 0.1003, 0.2934, 0], ["Te", "8h", 0.1975, 0.5975, 0]], "relaxed_in": "r²SCAN+rVV10", "starting_structure": "a calculated one from the Alexandria database"}, "ground_state": {"method": "r²SCAN+rVV10", "program": "dft", "energy_above_hull_meV_per_atom": 7, "magnetic_order": "none"}, "notes_on_the_results": {"notes": ["The plasma frequency is 3.84 eV in the ab plane and 4.54 along c, with a root mean square of 4.08. On their own k-mesh, these sums have 0.43 states per eV and atom at the Fermi level.", "The resistivity times λ is 23.6 × 10⁻¹⁶ Ω m² in the ab plane and 16.6 along c, with a harmonic mean of 20.7."]}, "run_times": {"this_property": ["r²SCAN+rVV10 single point with band energies, 5 runs (10 atoms, 160 k-points): from 7 s (bands at 42 k-points) to 33 s (bands at 320 k-points) on 16 vCPUs (Intel Xeon), summing to 1.8 min.", "BoltzTraP2, band interpolation and Boltzmann transport, 3 runs (10 atoms, 6 bands): from 5 s (42 irreducible k-points) to 6 s (282 irreducible k-points) on 4 vCPUs (AMD EPYC), summing to 17 s.", "Together these used 30 vCPU-minutes."]}}